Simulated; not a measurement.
{"formula": "NaCeBrCl4", "space_group": "C2/m", "property": "electric field gradients and quadrupole couplings", "method": {"name": "r²SCAN+rVV10", "program": "dft", "known_error": "In our tests on 74 crystals, 83 quadrupole couplings of various elements lay typically 10% from the measured ones, and within 25% four times in five, though small ones can be far off."}, "notes": ["The gradients are for atoms at rest. Vzz is the tensor's principal value of largest size. A coupling is the size of eQVzz/h, for the isotope's tabulated quadrupole moment Q (Stone, IAEA, INDC(NDS)-0833, 2021). A site's number counts its element's sites in the structure's order.", "Spin–orbit coupling is left out, which can move the gradients at and beside Ce. In our tests it moved some heavy elements' by next to nothing, and Bi's in Bi₂Se₃ by over half.", "The remaining notes are on the crystal's structure and ground state.", "The gap of a halide in r²SCAN+rVV10 is typically 25 to 35% too narrow, by our tests."], "caution": "The crystal's structure or ground state is in some doubt; see the notes after the results.", "values": {"sites": {"Na": {"Vzz_1e21_V_per_m2": 0.71, "asymmetry": 0.07, "isotope": "23Na", "quadrupole_coupling_size_MHz": 1.79, "highest_NQR_line_MHz": 0.894}, "Ce": {"Vzz_1e21_V_per_m2": 12.4, "asymmetry": 0.69}, "Br": {"Vzz_1e21_V_per_m2": -12.7, "asymmetry": 0.41, "isotope": "79Br", "quadrupole_coupling_size_MHz": 94.6, "highest_NQR_line_MHz": 48.6}, "Cl1": {"Vzz_1e21_V_per_m2": 4.76, "asymmetry": 0.5, "Vzz_axis": "along its bonds to Ce and Na", "isotope": "35Cl", "quadrupole_coupling_size_MHz": 9.41, "highest_NQR_line_MHz": 4.89}, "Cl2": {"Vzz_1e21_V_per_m2": 2.92, "asymmetry": 0.1, "Vzz_axis": "along c (towards a neighbouring Ce)", "isotope": "35Cl", "quadrupole_coupling_size_MHz": 5.76, "highest_NQR_line_MHz": 2.89}, "Cl3": {"Vzz_1e21_V_per_m2": 3.68, "asymmetry": 0.62, "Vzz_axis": "along b (towards a neighbouring Ce)", "isotope": "35Cl", "quadrupole_coupling_size_MHz": 7.27, "highest_NQR_line_MHz": 3.86}}}, "structure": {"cell": {"a": 12.148, "b": 8.646, "c": 8.724, "beta": 104.53}, "sites": [["Na", "4i", 0.1181, 0, 0.3781], ["Ce", "4i", 0.3396, 0, 0.8126], ["Br", "4i", 0.4184, 0, 0.1515], ["Cl", "4i", 0.1152, 0, 0.7012], ["Cl", "4i", 0.3461, 0, 0.5199], ["Cl", "8j", 0.1531, 0.2038, 0.1565]], "relaxed_in": "r²SCAN+rVV10", "starting_structure": "a calculated one from the Alexandria database"}, "ground_state": {"method": "r²SCAN+rVV10", "program": "dft", "energy_above_hull_meV_per_atom": 102, "magnetic_order": "none"}, "notes_on_the_results": {"notes": ["By Löwdin's projections, Cl1's p orbital along the axis of Vzz holds 1.76 electrons, and the two across it 1.88 each on average; Cl2's p orbital along the axis of Vzz holds 1.72 electrons, and the two across it 1.84 each on average; Cl3's p orbital along the axis of Vzz holds 1.72 electrons, and the two across it 1.84 each on average. These counts move charge from anions to cations, so they compare only between sites with like neighbours, and to about 0.03 electron. In our tests an imbalance of under 0.2 electron followed the gradient poorly.", "The remaining notes are on the crystal's structure and ground state.", "The crystal's relaxation moved far from the starting structure."]}, "run_times": {"this_property": ["r²SCAN+rVV10 single point with electric field gradients (14 atoms, 84 k-points): 34 s on 16 vCPUs (Intel Xeon).", "r²SCAN+rVV10 single point (14 atoms, 84 k-points): 35 s on 16 vCPUs (Intel Xeon).", "Together these used 18 vCPU-minutes."]}}